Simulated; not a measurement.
{"film": "amorphous In–Zn oxide (In:Zn = 2:1)", "defect": "one added H", "method": "Plane-wave PAW DFT in VASP 6.6.1, with the potentials In_d, Ga_d_GW, Zn, O and H, at 450 eV, in a periodic amorphous cell of about 72 metal atoms, made self-consistent at the one k-point (¼, ¼, ¼). Each run begins with a rough one in PBEsol, which in a charged cell gives a BRMIX warning, as it starts from neutral atoms. Every run is a single point at a structure that r²SCAN relaxed in our DFT code, in a cell that a learned potential had quenched. A defect's structure is a minimum from a search about one site. It needn't be the lowest there, nor its charge the stable one. The cell has one defect for about 100 O, and a uniform background cancels any charge. Its O are matched to the perfect film's by the least movement, which also names any vacant site, and a distance from the defect is from the nearest of that site and its H. r²SCAN and LAK are meta-GGAs, and HSE06 is a screened hybrid. A quadrupole coupling, as NMR sees it, is C_Q = eQV_zz/h, where V_zz is the largest principal value in size of the electric field gradient at the nucleus, with the atoms at rest and no spin. η is that tensor's asymmetry, from 0 to 1, and near 1 the sign of C_Q means little. Q is 2.85783 for ²H, −25.58 for ¹⁷O, 772 for ¹¹⁵In, 107 for ⁷¹Ga and 122 for ⁶⁷Zn, in mb (Pyykkö, Mol. Phys. 116, 1328, 2018), the last good to 8%. The cores are frozen, so their polarisation is left out. The atoms described are any H, any hydroxyl's O, the nearest metal to any H on metal and, where electrons are trapped, the nearby metal or pair of metals whose spheres gain most s electrons in r²SCAN. Beside an H, those must also match the metals that hold the electrons in our DFT code. If that leaves no O or no metal, the most changed one is added, which is that within 4 Å whose 1s level the defect moves most, up or down. In, Ga and Zn count as bonded to O within 2.65, 2.35 and 2.5 Å, and to H within 2.45, 2.2 and 2.25, and H to O within 1.3.", "film's_making": "The film is modelled by 8 cubic, periodic and stoichiometric cells of 168 atoms, with no surface and no hydrogen of their own. A learned potential cooled each from a melt, at 30 K/ps from 1,900 to 700 K, at no pressure. Most compositions were cooled more slowly, but those like this one then tend to crystallise. r²SCAN relaxed the cells to zero pressure, though a cube keeps a shear stress of about 1 GPa, and aged them: it put a vacancy (neutral, and +2) or a proton at each O, or a hydride beside each metal atom, relaxed, undid that and relaxed again, and kept any form that was over 0.04 eV lower with no O–O or metal–metal bond. A wider search can still find lower ones. A sputtered or ALD film isn't made so, and its structure may differ.", "known_errors": "Against PySCF's r²SCAN with all electrons in 11 small molecules, the gradients at In, Ga and Zn were on average 10 to 12% too small with the usual potentials, and 2 to 4% with semicore ones, which free the next s and p shells. With either they were about 4% too small at O, and 3% too large at H. In four cells of amorphous InGaZnO₄, semicore potentials raised In's by 10%, Ga's by 9% and Zn's by 4%. No value here is corrected for that. In five defects' cells with the usual potentials, a cutoff of 600 eV or four k-points moved an element's in r²SCAN by under 1% on average. No larger cell was tried, and no second code has repeated a film.", "lab_check": "Against seven measured couplings of Zn, Ga and O in crystalline oxides and hydroxides, r²SCAN's median miss was 20%, which misses our bar of 15%, LAK's 20% and HSE06's 18%. r²SCAN's were 20 to 26% too small at three Ga, 43% at the one Zn, and up to 17% too large at three O. With semicore potentials, which we tried afterwards, its median miss was 18%. We found none at In or H, or in a film.", "series": "Quadrupole couplings: added H atoms in amorphous In–Zn oxide (In:Zn = 2:1)", "cell": {"name": "cell 3, site 147", "atoms_with_no_defect": "In48 Zn24 O96", "side_Å": 13.03, "film's_density_g/cm³": 6.48}, "charge": "−1", "hydrogen_is": "a hydroxyl", "atoms_within_4_Å_of_the_defect_or_described_below,_by_their_numbers_in_this_cell,_xyz_in_Å": "H 168: 0.00 0.00 0.00; O 133: 0.19 -0.04 0.96; O 83: -0.13 0.13 -2.18; Zn 68: 0.15 -1.91 -1.55; O 167: -1.43 2.07 -0.02; Zn 55: -0.36 1.96 -1.66; Zn 61: 0.18 -1.95 1.72; In 47: -0.61 1.79 1.88; O 147: 2.37 1.50 -0.15; In 11: 2.36 0.21 1.52; O 85: -0.39 -2.84 0.13; O 150: -2.58 -0.74 1.16; Zn 57: -2.88 0.68 -0.04; O 103: 2.01 -1.67 -1.51; O 159: 2.17 -2.02 1.62; In 22: 2.03 0.16 -2.75; In 14: -2.50 -2.43 -0.08; O 112: -1.61 -2.43 -2.24; O 94: -3.23 0.02 -1.84; O 89: 0.75 3.49 -1.34; Zn 53: -2.21 -0.83 3.02; O 131: -0.88 0.71 3.67; In 27: -1.98 -0.59 -3.34; In 46: 1.20 0.36 4.21", "about_this_form": ["A wider search in r²SCAN has since found a lower form at this site and charge.", "In r²SCAN this form's highest filled level lies over the conduction edge or within 0.3 eV of it, so in a larger cell the band may take its electrons.", "Its H is bonded as at charge +1, and metals nearby trap the two further electrons. Except in Ga-rich films with no In, such forms nearly always lie over their site's form at +1 in HSE06, even with the Fermi level at the conduction edge."], "nuclei": [{"nucleus": "²H of atom 168", "is": "a hydroxyl's H", "neighbours_(and_how_many_O_each_metal_has)": "nearest O at 0.975 and 2.19 Å; its O has Zn at 2.05 Å (4 O), In at 2.21 Å (5 O), In at 2.26 Å (4 O)", "C_Q_MHz": {"r²SCAN": 0.272, "LAK": 0.272, "HSE06": 0.273}, "η": {"r²SCAN": 0.06, "LAK": 0.07, "HSE06": 0.06}}, {"nucleus": "¹⁷O of atom 133", "is": "a hydroxyl's O", "neighbours_(and_how_many_O_each_metal_has)": "Zn at 2.05 Å (4 O), In at 2.21 Å (5 O), In at 2.26 Å (4 O); H at 0.975 Å", "from_the_defect_Å": 0.97, "in_the_perfect_film": "Zn at 2.04 Å (4 O), In at 2.09 Å (5 O), In at 2.14 Å (5 O), In at 2.24 Å (5 O)", "moved_from_there_Å": 1.28, "in_the_perfect_film_in_r²SCAN": {"C_Q_MHz": -1.31, "η": 0.54}, "C_Q_MHz": {"r²SCAN": -6.45, "LAK": -6.77, "HSE06": -6.45}, "η": {"r²SCAN": 0.59, "LAK": 0.54, "HSE06": 0.62}}, {"nucleus": "¹¹⁵In of atom 11", "is": "a metal with a share of the trapped electrons", "neighbours": "O at 2.12, 2.16, 2.24 and 2.26 Å; nearest metal In at 2.92 Å", "from_the_defect_Å": 2.81, "in_the_perfect_film": "O at 2.09, 2.09, 2.11, 2.17 and 2.18 Å; nearest metal Zn at 2.98 Å", "moved_from_there_Å": 0.8, "s_electrons_gained_in_r²SCAN": 0.12, "in_the_perfect_film_in_r²SCAN": {"C_Q_MHz": -145, "η": 0.35}, "C_Q_MHz": {"r²SCAN": -219, "LAK": -229, "HSE06": -237}, "η": {"r²SCAN": 0.96, "LAK": 0.82, "HSE06": 0.87}}, {"nucleus": "¹¹⁵In of atom 46", "is": "a metal with a share of the trapped electrons", "neighbours": "O at 2.11, 2.14, 2.17 and 2.19 Å; nearest metal In at 2.92 Å", "from_the_defect_Å": 4.39, "in_the_perfect_film": "O at 2.06, 2.07, 2.10, 2.17 and 2.24 Å; nearest metal In at 3.09 Å", "moved_from_there_Å": 0.23, "s_electrons_gained_in_r²SCAN": 0.08, "in_the_perfect_film_in_r²SCAN": {"C_Q_MHz": 95, "η": 0.97}, "C_Q_MHz": {"r²SCAN": 135, "LAK": 143, "HSE06": 146}, "η": {"r²SCAN": 0.28, "LAK": 0.38, "HSE06": 0.32}}], "other_atoms_within_4_Å": {"columns": "the atom (and its neighbours), its distance from the defect in Å, C_Q in MHz in the perfect film in r²SCAN, the same here in r²SCAN, LAK and HSE06, and η here in r²SCAN", "rows": ["O 83 (In2Zn2) 2.19 -3.29 -3.02 -2.89 -3.22 0.92", "Zn 68 (4 O) 2.47 41.6 38.0 38.6 38.6 0.83", "O 167 (In2Zn2) 2.51 2.06 -2.12 -2.02 -2.20 0.27", "Zn 55 (4 O) 2.59 47.7 34.5 35.2 34.8 0.59", "Zn 61 (4 O) 2.60 26.3 19.4 19.8 20.0 0.52", "In 47 (5 O) 2.67 171 -123 -123 -129 0.60", "O 147 (In3, was In3Zn) 2.81 2.02 1.95 1.82 2.11 0.16", "O 85 (InZn3) 2.87 -1.49 -2.19 -2.12 -2.27 0.48", "O 150 (InZn2) 2.92 4.26 5.88 5.49 6.05 0.37", "Zn 57 (4 O) 2.95 21.6 -20.2 20.5 -21.3 0.99", "O 103 (In3Zn) 3.02 2.11 2.75 2.57 2.90 0.06", "O 159 (In3Zn) 3.38 2.83 1.83 1.77 1.94 0.91", "In 22 (5 O) 3.42 -240 -214 -212 -226 0.25", "In 14 (5 O) 3.49 -240 -198 -197 -207 0.65", "O 112 (In3Zn) 3.68 -1.91 -2.00 -1.87 -2.15 0.63", "O 94 (In2Zn) 3.72 5.10 4.98 4.63 5.22 0.51", "O 89 (In3Zn) 3.81 1.47 -1.80 -1.68 -1.90 0.81", "Zn 53 (4 O) 3.83 30.8 25.7 26.2 26.4 0.52", "O 131 (In3Zn) 3.84 -2.35 -1.96 -1.68 -2.00 0.55", "In 27 (5 O) 3.93 -185 -198 -195 -210 0.12"]}, "run_times": ["r²SCAN ground state, with core levels and field gradients, in VASP, 2 runs (168 to 169 atoms): 726 to 779 s each on 16 vCPUs (AMD EPYC, Intel Xeon).", "LAK ground state, with core levels and field gradients, in VASP (169 atoms): 625 s on 16 vCPUs (Intel Xeon).", "HSE06 ground state, with core levels and field gradients, in VASP (169 atoms): 3,309 s on 16 vCPUs (AMD EPYC)."]}